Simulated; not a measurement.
{"material": "Li on O-terminated diamond(001)", "family": "contacts to diamond", "design": {"semiconductor": "diamond", "face": "(001)", "contact": "Li", "termination": "O"}, "name": "Li on O-terminated diamond(001)", "semiconductor": "diamond", "semiconductor_face": "(001)", "contact": "Li", "contact_structure": "bcc", "contact_space_group": "Im-3m", "spin": "none, so any magnetic order is left out", "terminating_element": "O", "segregated_element": null, "method": "Periodic cells of alternating semiconductor and contact, each with two interfaces and its own orientation of the contact, which takes the strain. The learned potential PET-MAD chose each cell's endings and arrangement. Our DFT code then relaxed all but the semiconductor's middle in r²SCAN (PAW, 480 eV). A barrier joins r²SCAN's Fermi level to the bulk's HSE06 band edges through the electrostatic potential in that middle, with spin–orbit coupling in the valence edge. It and the interface energy are means of the cell's two interfaces. The interface energy is against the bulk semiconductor and the strained contact, whose strain energy is the learned potential's, at the chemical potentials given, which are in the middle of any range that is left free, and against the pure element for any added atoms. That with no reservoir has each cell at the potentials that favour it least, of those that the two crystals allow. A relaxation has settled once its forces are under 0.12 eV/Å and the next step promises under 0.03 eV, or once they are under 0.35 eV/Å and two steps have gained under 0.03 eV.", "check_against_measurements": {"summary": "This method failed its comparison with measurements on such contacts. Against published hole barriers of 38 contacts on bare or terminated diamond, it was 0.62 eV off (root mean square), and 0.31 eV too high on average. The difference between two contacts or terminations was 0.66 eV off, which ties with the 0.67 eV of predicting none. Compounds and interface energies are unchecked. That comparison came before terminated faces were made to keep their order, and a rerun of most of those cases was no better. The calculated gap is 5.30 eV, against a measured 5.47 (as quoted by Baumann and Nemanich, Journal of Applied Physics 83, 2072, 1998). So these values are this method's, and aren't known to be a real contact's.", "properties": {}}, "notes": ["the interface energy includes the added atoms' binding, against their own gas or crystal, so it can be negative", "every interface is clean and at 0 K; the search lets the outer 3 to 4 Å of each crystal mix, which for a reactive metal can take up most or all of the contact, as that may be only 11 Å thick", "the search is short and can miss the lowest arrangement, and the barriers have no image lowering or band bending", "the k-mesh is shifted to leave out the zone's centre, so states at a band's very edge aren't sampled; a negative barrier means that the Fermi level lies in the band, and its size is rough", "VASP supplied the band edges' small steps from the k-mesh to the true extrema, and the spin–orbit shift", "each face has one terminating atom for each of its outer atoms, and the search favoured arrangements that keep that layer on it under the contact"], "caution": "Some of these results are doubtful; see the notes after them.", "electron_barrier_eV": 4.79, "hole_barrier_eV": 0.51, "hse06_band_gap_eV": 5.3, "interface_energy_J_per_m2": -7.13, "interface_energy_with_no_reservoir_J_per_m2": -7.13, "values_are": "means over the cells", "cells_without_a_result": 0, "barrier_standard_error_eV": 0.3, "barrier_standard_error_is": "from the 0.52 eV by which such a contact's cells usually scatter", "chemical_potentials_against_the_elements_eV": {"C": 0.0, "Li": 0.0}, "cells": [{"contact_face": "(100)", "contact_strains_percent": [2.4, 2.4], "area_angstrom2": 25.4, "formula": "C88Li16O8", "electron_barrier_eV": 4.79, "hole_barrier_eV": 0.5, "interface_energy_J_per_m2": -7.23, "k_mesh": [6, 6, 1], "largest_force_eV_per_angstrom": 0.16, "relaxation_settled": true, "thickest_mixed_layer_angstrom": 0.0, "contact_atoms": 16, "contact_atoms_over_3.6_angstrom_from_the_semiconductors": 8, "structure_from_the_learned_potential": {"lattice_angstrom": [[5.035, 0.0, 0.0], [0.0, 5.035, 0.0], [2.537, -1.298, 34.712]], "species": ["Li", "Li", "Li", "Li", "O", "O", "O", "O", "C", "C", "C", "C", "C", "C", "C", "C", "C", "C", "C", "C", "C", "C", "C", "C", "C", "C", "C", "C", "C", "C", "C", "C", "C", "C", "C", "C", "C", "C", "C", "C", "C", "C", "C", "C", "C", "C", "C", "C", "C", "C", "C", "C", "C", "C", "C", "C", "C", "C", "C", "C", "C", "C", "C", "C", "C", "C", "C", "C", "C", "C", "C", "C", "C", "C", "C", "C", "C", "C", "C", "C", "C", "C", "C", "C", "C", "C", "C", "C", "C", "C", "C", "C", "C", "C", "C", "C", "O", "O", "O", "O", "Li", "Li", "Li", "Li", "Li", "Li", "Li", "Li", "Li", "Li", "Li", "Li"], "cartesian_positions_angstrom": [[5.038, 2.52, -10.895], [5.038, 5.037, -10.802], [2.52, 2.519, -10.427], [2.521, 5.037, -10.401], [3.818, 3.776, -10.163], [3.818, 1.264, -10.163], [1.223, 1.264, -10.163], [1.224, 3.777, -10.163], [4.21, 3.778, -8.844], [4.211, 1.264, -8.844], [0.832, 1.263, -8.844], [0.832, 3.778, -8.845], [3.862, 5.039, -8.016], [3.862, 2.521, -8.015], [1.177, 2.521, -8.015], [1.176, 5.037, -8.016], [2.519, 0.001, -7.198], [2.52, 2.519, -7.198], [0.002, 0.001, -7.041], [5.037, 2.517, -7.041], [2.518, 3.779, -6.274], [2.518, 1.261, -6.275], [5.036, 1.259, -6.18], [5.036, 3.776, -6.181], [1.272, 1.26, -5.338], [3.763, 1.26, -5.34], [1.272, 3.778, -5.339], [3.764, 3.777, -5.338], [1.271, 2.519, -4.447], [3.764, 2.518, -4.449], [1.271, 0.001, -4.447], [3.765, 0.002, -4.449], [2.518, 2.518, -3.561], [2.518, 0.0, -3.561], [0.0, 2.518, -3.561], [0.0, 0.0, -3.561], [2.518, 3.777, -2.67], [2.518, 1.259, -2.67], [0.0, 3.777, -2.67], [0.0, 1.259, -2.67], [3.777, 1.259, -1.78], [3.777, 3.777, -1.78], [1.259, 1.259, -1.78], [1.259, 3.777, -1.78], [3.777, 2.518, -0.89], [3.777, 5.036, -0.89], [1.259, 2.518, -0.89], [1.259, 5.036, -0.89], [0.0, 0.0, 0.0], [0.0, 2.518, 0.0], [2.518, 0.0, 0.0], [2.518, 2.518, 0.0], [0.0, 1.259, 0.89], [0.0, 3.777, 0.89], [2.518, 1.259, 0.89], [2.518, 3.777, 0.89], [1.259, 3.777, 1.78], [1.259, 1.259, 1.78], [3.777, 3.777, 1.78], [3.777, 1.259, 1.78], [1.259, 0.0, 2.67], [1.259, 2.518, 2.67], [3.777, 0.0, 2.67], [3.777, 2.518, 2.67], [2.518, 2.518, 3.561], [2.518, 0.0, 3.561], [5.036, 2.518, 3.561], [5.036, 0.0, 3.561], [-0.001, 3.777, 4.445], [-0.002, 1.259, 4.446], [2.517, 1.258, 4.454], [2.515, 3.777, 4.457], [3.789, 3.777, 5.338], [1.245, 1.26, 5.336], [1.244, 3.776, 5.338], [3.787, 1.258, 5.336], [1.243, 2.518, 6.228], [3.788, 5.036, 6.228], [3.789, 2.516, 6.228], [1.243, 0.0, 6.227], [2.515, 2.517, 7.069], [2.515, -0.002, 7.07], [5.032, 0.002, 7.164], [-0.001, 2.518, 7.164], [2.518, 3.775, 7.929], [2.513, 1.258, 7.93], [-0.002, 3.777, 8.086], [5.033, 1.259, 8.088], [1.342, 3.776, 8.904], [3.693, 3.778, 8.904], [3.689, 1.261, 8.905], [1.338, 1.258, 8.907], [3.345, 2.523, 9.735], [1.686, 2.518, 9.734], [3.346, 5.034, 9.733], [1.687, 5.034, 9.735], [1.295, 2.518, 11.052], [3.738, 2.518, 11.052], [3.738, 5.031, 11.05], [1.295, 5.03, 11.054], [5.034, 1.256, 11.296], [5.034, 3.774, 11.318], [2.516, 1.258, 11.689], [2.516, 3.775, 11.784], [2.526, 1.262, 15.232], [0.002, 3.78, 15.19], [2.525, 3.777, 16.967], [0.01, 1.26, 16.992], [2.53, 1.254, 18.63], [0.012, 3.774, 18.608], [2.536, 3.767, 20.364], [0.013, 1.254, 20.408]]}, "structure_relaxed_in_r2scan": {"lattice_angstrom": [[5.035, 0.0, 0.0], [0.0, 5.035, 0.0], [2.574, -1.296, 34.943]], "species": ["Li", "Li", "Li", "Li", "O", "O", "O", "O", "C", "C", "C", "C", "C", "C", "C", "C", "C", "C", "C", "C", "C", "C", "C", "C", "C", "C", "C", "C", "C", "C", "C", "C", "C", "C", "C", "C", "C", "C", "C", "C", "C", "C", "C", "C", "C", "C", "C", "C", "C", "C", "C", "C", "C", "C", "C", "C", "C", "C", "C", "C", "C", "C", "C", "C", "C", "C", "C", "C", "C", "C", "C", "C", "C", "C", "C", "C", "C", "C", "C", "C", "C", "C", "C", "C", "C", "C", "C", "C", "C", "C", "C", "C", "C", "C", "C", "C", "O", "O", "O", "O", "Li", "Li", "Li", "Li", "Li", "Li", "Li", "Li", "Li", "Li", "Li", "Li"], "cartesian_positions_angstrom": [[5.042, 2.522, -10.837], [5.042, 5.04, -10.803], [2.524, 2.522, -10.364], [2.524, 5.04, -10.426], [3.814, 3.781, -10.173], [3.814, 1.263, -10.173], [1.234, 1.263, -10.172], [1.234, 3.781, -10.172], [4.219, 3.781, -8.854], [4.218, 1.264, -8.854], [0.828, 1.262, -8.852], [0.828, 3.782, -8.852], [3.864, 5.04, -8.02], [3.862, 2.522, -8.018], [1.185, 2.522, -8.019], [1.188, 5.039, -8.019], [2.526, 0.002, -7.212], [2.523, 2.521, -7.212], [0.007, 0.004, -7.04], [5.041, 2.521, -7.04], [2.521, 3.779, -6.28], [2.521, 1.261, -6.282], [5.039, 1.262, -6.182], [5.039, 3.78, -6.183], [1.275, 1.26, -5.342], [3.766, 1.26, -5.343], [1.274, 3.778, -5.341], [3.767, 3.778, -5.341], [1.272, 2.519, -4.452], [3.765, 2.518, -4.453], [1.272, 0.001, -4.452], [3.765, 0.001, -4.453], [2.518, 2.518, -3.561], [2.518, 0.0, -3.561], [0.0, 2.518, -3.561], [0.0, 0.0, -3.561], [2.518, 3.777, -2.67], [2.518, 1.259, -2.67], [0.0, 3.777, -2.67], [0.0, 1.259, -2.67], [3.777, 1.259, -1.78], [3.777, 3.777, -1.78], [1.259, 1.259, -1.78], [1.259, 3.777, -1.78], [3.777, 2.518, -0.89], [3.777, 5.036, -0.89], [1.259, 2.518, -0.89], [1.259, 5.036, -0.89], [0.0, 0.0, 0.0], [0.0, 2.518, 0.0], [2.518, 0.0, 0.0], [2.518, 2.518, 0.0], [0.0, 1.259, 0.89], [0.0, 3.777, 0.89], [2.518, 1.259, 0.89], [2.518, 3.777, 0.89], [1.259, 3.777, 1.78], [1.259, 1.259, 1.78], [3.777, 3.777, 1.78], [3.777, 1.259, 1.78], [1.259, 0.0, 2.67], [1.259, 2.518, 2.67], [3.777, 0.0, 2.67], [3.777, 2.518, 2.67], [2.518, 2.518, 3.561], [2.518, 0.0, 3.561], [5.036, 2.518, 3.561], [5.036, 0.0, 3.561], [0.002, 3.776, 4.447], [0.001, 1.26, 4.446], [2.522, 1.259, 4.457], [2.52, 3.777, 4.457], [3.792, 3.777, 5.341], [1.248, 1.259, 5.337], [1.249, 3.776, 5.341], [3.793, 1.258, 5.341], [1.247, 2.516, 6.231], [3.793, 5.035, 6.233], [3.792, 2.518, 6.232], [1.248, 0.002, 6.23], [2.518, 2.518, 7.071], [2.52, -0.0, 7.072], [5.04, -0.001, 7.171], [0.003, 2.517, 7.17], [2.519, 3.776, 7.928], [2.52, 1.259, 7.925], [0.002, 3.775, 8.101], [5.035, 1.259, 8.1], [1.34, 3.775, 8.908], [3.699, 3.779, 8.908], [3.697, 1.261, 8.908], [1.34, 1.258, 8.905], [3.338, 2.521, 9.743], [1.699, 2.518, 9.742], [3.338, 5.036, 9.742], [1.7, 5.034, 9.742], [1.293, 2.519, 11.062], [3.746, 2.519, 11.063], [3.746, 5.035, 11.062], [1.293, 5.036, 11.062], [5.037, 1.26, 11.234], [5.037, 3.777, 11.257], [2.52, 1.26, 11.692], [2.519, 3.777, 11.726], [2.523, 1.265, 15.209], [0.006, 3.786, 15.086], [2.523, 3.782, 16.955], [0.005, 1.266, 16.988], [2.523, 1.262, 18.807], [0.005, 3.782, 18.773], [2.524, 3.78, 20.582], [0.003, 1.262, 20.706]]}}, {"contact_face": "(310)", "contact_strains_percent": [2.4, -2.8], "area_angstrom2": 38.0, "formula": "C120Li22O12", "electron_barrier_eV": 4.77, "hole_barrier_eV": 0.53, "interface_energy_J_per_m2": -7.19, "k_mesh": [6, 4, 1], "largest_force_eV_per_angstrom": 0.169, "relaxation_settled": true, "thickest_mixed_layer_angstrom": 0.0, "contact_atoms": 22, "contact_atoms_over_3.6_angstrom_from_the_semiconductors": 10, "structure_from_the_learned_potential": {"lattice_angstrom": [[2.518, 5.035, 0.0], [-5.035, 5.035, 0.0], [-1.169, 0.101, 31.017]], "species": ["Li", "Li", "Li", "Li", "Li", "Li", "O", "O", "O", "O", "O", "O", "C", "C", "C", "C", "C", "C", "C", "C", "C", "C", "C", "C", "C", "C", "C", "C", "C", "C", "C", "C", "C", "C", "C", "C", "C", "C", "C", "C", "C", "C", "C", "C", "C", "C", "C", "C", "C", "C", "C", "C", "C", "C", "C", "C", "C", "C", "C", "C", "C", "C", "C", "C", "C", "C", "C", "C", "C", "C", "C", "C", "C", "C", "C", "C", "C", "C", "C", "C", "C", "C", "C", "C", "C", "C", "C", "C", "C", "C", "C", "C", "C", "C", "C", "C", "C", "C", "C", "C", "C", "C", "C", "C", "C", "C", "C", "C", "C", "C", "C", "C", "C", "C", "C", "C", "C", "C", "C", "C", "C", "C", "C", "C", "C", "C", "C", "C", "C", "C", "C", "C", "O", "O", "O", "O", "O", "O", "Li", "Li", "Li", "Li", "Li", "Li", "Li", "Li", "Li", "Li", "Li", "Li", "Li", "Li", "Li", "Li"], "cartesian_positions_angstrom": [[-2.52, 3.765, -9.966], [-0.002, 3.763, -9.956], [-2.508, 8.816, -9.954], [0.008, 6.291, -9.587], [-2.512, 6.288, -9.564], [0.004, 1.252, -9.528], [-1.253, 4.995, -9.28], [1.264, 4.993, -9.276], [-3.77, 4.994, -9.273], [-1.254, 7.586, -9.27], [1.265, 2.548, -9.275], [-1.256, 2.548, -9.269], [-1.253, 4.603, -7.959], [-1.256, 7.979, -7.955], [-1.255, 2.944, -7.954], [1.263, 4.603, -7.957], [1.266, 2.945, -7.956], [-3.773, 4.603, -7.956], [-2.515, 2.601, -7.127], [0.004, 4.952, -7.129], [-2.513, 7.634, -7.125], [0.006, 2.603, -7.126], [-2.514, 9.986, -7.128], [-2.514, 4.946, -7.131], [0.004, 1.258, -6.309], [0.006, 6.293, -6.307], [-2.517, 6.287, -6.309], [0.003, 3.779, -6.153], [-2.517, 8.812, -6.155], [-2.515, 3.775, -6.152], [1.266, 6.292, -5.381], [-3.774, 6.292, -5.381], [-1.256, 6.295, -5.385], [-1.257, 3.776, -5.295], [1.261, 3.775, -5.296], [-3.777, 3.775, -5.297], [-1.258, 7.543, -4.45], [-1.259, 5.046, -4.451], [-1.259, 2.508, -4.45], [1.259, 5.042, -4.45], [-3.777, 7.543, -4.45], [-3.776, 5.041, -4.45], [0.0, 0.0, -3.561], [0.0, 2.518, -3.561], [0.0, 5.036, -3.561], [0.0, 7.553, -3.561], [-2.518, 5.036, -3.561], [-2.518, 7.553, -3.561], [0.0, 1.259, -2.67], [0.0, 3.777, -2.67], [0.0, 6.294, -2.67], [-2.518, 3.777, -2.67], [-2.518, 6.294, -2.67], [-2.518, 8.812, -2.67], [-1.259, 8.812, -1.78], [-3.777, 6.294, -1.78], [1.259, 3.777, -1.78], [-1.259, 1.259, -1.78], [-1.259, 3.777, -1.78], [-1.259, 6.294, -1.78], [-3.777, 5.036, -0.89], [-3.777, 7.553, -0.89], [1.259, 5.036, -0.89], [-1.259, 2.518, -0.89], [-1.259, 5.036, -0.89], [-1.259, 7.553, -0.89], [0.0, 7.553, 0.0], [-2.518, 5.036, 0.0], [-2.518, 7.553, 0.0], [0.0, 0.0, 0.0], [0.0, 2.518, 0.0], [0.0, 5.036, 0.0], [-2.518, 3.777, 0.89], [-2.518, 6.294, 0.89], [-2.518, 8.812, 0.89], [0.0, 1.259, 0.89], [0.0, 3.777, 0.89], [0.0, 6.294, 0.89], [-1.259, 1.259, 1.78], [-1.259, 3.777, 1.78], [-1.259, 6.294, 1.78], [-1.259, 8.812, 1.78], [-3.777, 6.294, 1.78], [1.259, 3.777, 1.78], [-1.259, 2.518, 2.67], [-1.259, 5.036, 2.67], [-1.259, 7.553, 2.67], [-3.777, 5.036, 2.67], [-3.777, 7.553, 2.67], [1.259, 5.036, 2.67], [0.0, 0.0, 3.561], [0.0, 2.518, 3.561], [0.0, 5.036, 3.561], [-2.518, 2.518, 3.561], [-2.518, 5.036, 3.561], [-2.518, 7.553, 3.561], [-2.519, 3.788, 4.449], [0.002, 3.789, 4.45], [0.001, 6.282, 4.451], [-2.517, 6.282, 4.45], [-2.518, 8.824, 4.448], [-0.001, 1.246, 4.45], [-1.26, 3.79, 5.335], [-3.778, 3.788, 5.337], [-3.777, 6.282, 5.338], [1.259, 6.281, 5.342], [-1.259, 6.281, 5.339], [1.261, 3.787, 5.338], [-1.261, 2.52, 6.181], [-1.26, 7.553, 6.182], [-3.777, 7.552, 6.182], [-3.776, 5.035, 6.272], [-1.259, 5.034, 6.274], [1.255, 5.032, 6.276], [-0.002, 2.516, 7.04], [-0.002, 7.556, 7.04], [-2.519, 7.555, 7.041], [-5.036, 5.037, 7.195], [-0.002, 5.04, 7.201], [-2.519, 5.04, 7.198], [-0.001, 1.342, 8.015], [-2.518, 3.697, 8.014], [-0.002, 6.383, 8.018], [-0.002, 3.694, 8.013], [-2.521, 8.73, 8.016], [-2.519, 6.381, 8.018], [-1.258, 8.387, 8.844], [-1.259, 1.689, 8.843], [-1.26, 3.351, 8.844], [-3.778, 6.724, 8.845], [-1.26, 6.726, 8.847], [1.256, 3.349, 8.847], [-1.256, 8.776, 10.16], [-1.261, 1.292, 10.156], [-3.777, 6.33, 10.16], [-1.259, 3.739, 10.161], [-1.259, 6.327, 10.164], [1.258, 3.74, 10.168], [-5.035, 5.035, 10.418], [-0.002, 5.032, 10.454], [-2.521, 5.031, 10.476], [-0.009, 2.506, 10.839], [-2.513, 7.559, 10.842], [-2.514, 2.522, 10.857], [-1.265, 6.223, 13.847], [1.267, 3.835, 13.869], [-3.347, 4.068, 14.674], [-0.921, 1.756, 14.796], [-3.133, 6.9, 15.877], [-0.563, 4.509, 16.015], [2.257, 4.623, 17.103], [-0.35, 7.35, 17.227], [0.081, 2.542, 18.032], [-2.423, 5.195, 18.052]]}, "structure_relaxed_in_r2scan": {"lattice_angstrom": [[2.518, 5.035, 0.0], [-5.035, 5.035, 0.0], [-1.194, 0.094, 31.05]], "species": ["Li", "Li", "Li", "Li", "Li", "Li", "O", "O", "O", "O", "O", "O", "C", "C", "C", "C", "C", "C", "C", "C", "C", "C", "C", "C", "C", "C", "C", "C", "C", "C", "C", "C", "C", "C", "C", "C", "C", "C", "C", "C", "C", "C", "C", "C", "C", "C", "C", "C", "C", "C", "C", "C", "C", "C", "C", "C", "C", "C", "C", "C", "C", "C", "C", "C", "C", "C", "C", "C", "C", "C", "C", "C", "C", "C", "C", "C", "C", "C", "C", "C", "C", "C", "C", "C", "C", "C", "C", "C", "C", "C", "C", "C", "C", "C", "C", "C", "C", "C", "C", "C", "C", "C", "C", "C", "C", "C", "C", "C", "C", "C", "C", "C", "C", "C", "C", "C", "C", "C", "C", "C", "C", "C", "C", "C", "C", "C", "C", "C", "C", "C", "C", "C", "O", "O", "O", "O", "O", "O", "Li", "Li", "Li", "Li", "Li", "Li", "Li", "Li", "Li", "Li", "Li", "Li", "Li", "Li", "Li", "Li"], "cartesian_positions_angstrom": [[-2.526, 3.761, -9.943], [0.002, 3.77, -9.915], [-2.51, 8.817, -9.939], [0.004, 6.293, -9.493], [-2.518, 6.291, -9.471], [-0.002, 1.253, -9.52], [-1.259, 4.998, -9.295], [1.26, 5.001, -9.283], [-3.776, 5.0, -9.284], [-1.259, 7.58, -9.28], [1.26, 2.546, -9.29], [-1.258, 2.544, -9.28], [-1.259, 4.597, -7.969], [-1.26, 7.986, -7.962], [-1.258, 2.952, -7.966], [1.26, 4.599, -7.966], [1.259, 2.953, -7.969], [-3.777, 4.596, -7.966], [-2.517, 2.594, -7.133], [0.0, 4.954, -7.134], [-2.519, 7.628, -7.132], [0.001, 2.592, -7.136], [-2.517, 9.988, -7.132], [-2.519, 4.955, -7.135], [-0.002, 1.256, -6.32], [0.002, 6.293, -6.319], [-2.517, 6.292, -6.318], [-0.005, 3.771, -6.154], [-2.522, 8.808, -6.151], [-2.521, 3.775, -6.154], [1.26, 6.294, -5.387], [-3.778, 6.293, -5.39], [-1.258, 6.295, -5.388], [-1.263, 3.778, -5.296], [1.254, 3.776, -5.297], [-3.78, 3.779, -5.297], [-1.259, 7.547, -4.453], [-1.259, 5.044, -4.451], [-1.259, 2.511, -4.453], [1.259, 5.042, -4.452], [-3.777, 7.544, -4.453], [-3.777, 5.044, -4.451], [0.0, 0.0, -3.561], [0.0, 2.518, -3.561], [0.0, 5.036, -3.561], [0.0, 7.553, -3.561], [-2.518, 5.036, -3.561], [-2.518, 7.553, -3.561], [0.0, 1.259, -2.67], [0.0, 3.777, -2.67], [0.0, 6.294, -2.67], [-2.518, 3.777, -2.67], [-2.518, 6.294, -2.67], [-2.518, 8.812, -2.67], [-1.259, 8.812, -1.78], [-3.777, 6.294, -1.78], [1.259, 3.777, -1.78], [-1.259, 1.259, -1.78], [-1.259, 3.777, -1.78], [-1.259, 6.294, -1.78], [-3.777, 5.036, -0.89], [-3.777, 7.553, -0.89], [1.259, 5.036, -0.89], [-1.259, 2.518, -0.89], [-1.259, 5.036, -0.89], [-1.259, 7.553, -0.89], [0.0, 7.553, 0.0], [-2.518, 5.036, 0.0], [-2.518, 7.553, 0.0], [0.0, 0.0, 0.0], [0.0, 2.518, 0.0], [0.0, 5.036, 0.0], [-2.518, 3.777, 0.89], [-2.518, 6.294, 0.89], [-2.518, 8.812, 0.89], [0.0, 1.259, 0.89], [0.0, 3.777, 0.89], [0.0, 6.294, 0.89], [-1.259, 1.259, 1.78], [-1.259, 3.777, 1.78], [-1.259, 6.294, 1.78], [-1.259, 8.812, 1.78], [-3.777, 6.294, 1.78], [1.259, 3.777, 1.78], [-1.259, 2.518, 2.67], [-1.259, 5.036, 2.67], [-1.259, 7.553, 2.67], [-3.777, 5.036, 2.67], [-3.777, 7.553, 2.67], [1.259, 5.036, 2.67], [0.0, 0.0, 3.561], [0.0, 2.518, 3.561], [0.0, 5.036, 3.561], [-2.518, 2.518, 3.561], [-2.518, 5.036, 3.561], [-2.518, 7.553, 3.561], [-2.519, 3.789, 4.452], [-0.002, 3.789, 4.452], [0.001, 6.282, 4.452], [-2.514, 6.282, 4.452], [-2.52, 8.825, 4.452], [0.002, 1.247, 4.452], [-1.26, 3.787, 5.345], [-3.779, 3.791, 5.343], [-3.773, 6.284, 5.342], [1.26, 6.279, 5.342], [-1.256, 6.285, 5.345], [1.257, 3.789, 5.344], [-1.258, 2.515, 6.183], [-1.26, 7.556, 6.185], [-3.775, 7.554, 6.184], [-3.776, 5.038, 6.283], [-1.26, 5.036, 6.281], [1.259, 5.035, 6.285], [0.001, 2.521, 7.04], [0.0, 7.553, 7.04], [-2.518, 7.553, 7.045], [-5.034, 5.039, 7.213], [-0.002, 5.036, 7.211], [-2.518, 5.034, 7.212], [0.0, 1.342, 8.022], [-2.518, 3.696, 8.022], [0.001, 6.373, 8.022], [0.001, 3.7, 8.023], [-2.519, 8.736, 8.023], [-2.516, 6.372, 8.026], [-1.26, 8.379, 8.856], [-1.259, 1.698, 8.854], [-1.258, 3.342, 8.854], [-3.776, 6.729, 8.856], [-1.256, 6.734, 8.859], [1.259, 3.338, 8.856], [-1.259, 8.785, 10.172], [-1.258, 1.293, 10.172], [-3.777, 6.327, 10.174], [-1.257, 3.748, 10.17], [-1.257, 6.33, 10.184], [1.259, 3.746, 10.178], [-5.033, 5.04, 10.411], [0.002, 5.038, 10.361], [-2.521, 5.035, 10.386], [-0.007, 2.51, 10.829], [-2.519, 7.558, 10.805], [-2.508, 2.533, 10.833], [-1.307, 6.121, 13.609], [1.231, 3.859, 13.761], [-3.4, 3.987, 14.694], [-0.957, 1.711, 14.814], [-3.11, 6.852, 15.868], [-0.594, 4.545, 16.039], [2.287, 4.651, 17.097], [-0.305, 7.406, 17.214], [0.098, 2.502, 18.143], [-2.395, 5.273, 18.301]]}}, {"contact_face": "(110)", "contact_strains_percent": [2.4, -3.4], "area_angstrom2": 25.4, "formula": "C80Li18O8", "electron_barrier_eV": 4.8, "hole_barrier_eV": 0.5, "interface_energy_J_per_m2": -6.97, "rough_electron_barriers_at_the_semiconductors_upper_and_lower_faces_from_the_field_in_its_middle_eV": [4.73, 4.87], "k_mesh": [6, 6, 1], "largest_force_eV_per_angstrom": 0.176, "relaxation_settled": true, "thickest_mixed_layer_angstrom": 0.0, "contact_atoms": 18, "contact_atoms_over_3.6_angstrom_from_the_semiconductors": 10, "structure_from_the_learned_potential": {"lattice_angstrom": [[-5.035, 0.0, 0.0], [-2.518, -5.035, 0.0], [1.226, -1.719, 33.731]], "species": ["Li", "Li", "Li", "Li", "Li", "Li", "O", "O", "O", "O", "C", "C", "C", "C", "C", "C", "C", "C", "C", "C", "C", "C", "C", "C", "C", "C", "C", "C", "C", "C", "C", "C", "C", "C", "C", "C", "C", "C", "C", "C", "C", "C", "C", "C", "C", "C", "C", "C", "C", "C", "C", "C", "C", "C", "C", "C", "C", "C", "C", "C", "C", "C", "C", "C", "C", "C", "C", "C", "C", "C", "C", "C", "C", "C", "C", "C", "C", "C", "C", "C", "C", "C", "C", "C", "C", "C", "C", "C", "C", "C", "O", "O", "O", "O", "Li", "Li", "Li", "Li", "Li", "Li", "Li", "Li", "Li", "Li", "Li", "Li"], "cartesian_positions_angstrom": [[-6.075, -2.707, -12.776], [-3.56, -0.831, -12.121], [-1.248, -1.256, -9.121], [-3.775, -3.698, -8.96], [-6.29, -3.845, -8.925], [-3.773, -1.257, -8.547], [-2.475, 0.006, -8.397], [-2.553, -5.028, -8.396], [-2.474, -2.517, -8.395], [-5.068, -2.517, -8.389], [-4.625, -5.02, -7.075], [-2.93, -5.02, -7.078], [-2.104, -2.53, -7.076], [-5.441, -2.527, -7.074], [-5.116, -1.255, -6.245], [-2.437, -1.258, -6.244], [-2.519, -3.774, -6.242], [-5.035, -3.773, -6.239], [-3.779, -1.258, -5.41], [-3.775, -3.714, -5.338], [-6.296, -3.837, -5.34], [-1.258, -1.257, -5.28], [-3.776, -2.498, -4.462], [-3.776, -0.017, -4.462], [-3.777, -5.019, -4.436], [-6.293, -2.53, -4.437], [-2.518, -5.036, -3.561], [-5.036, -5.036, -3.561], [-5.036, -2.518, -3.561], [-2.518, -2.518, -3.561], [-2.518, -3.777, -2.67], [-5.036, -3.777, -2.67], [-5.036, -1.259, -2.67], [-2.518, -1.259, -2.67], [-3.777, -1.259, -1.78], [-1.259, -1.259, -1.78], [-3.777, -3.777, -1.78], [-6.294, -3.777, -1.78], [-6.294, -5.036, -0.89], [-3.777, -5.036, -0.89], [-3.777, -2.518, -0.89], [-1.259, -2.518, -0.89], [-2.518, -2.518, 0.0], [-5.036, -2.518, 0.0], [-2.518, -5.036, 0.0], [-2.518, 0.0, 0.0], [-2.518, -1.259, 0.89], [-5.036, -1.259, 0.89], [-2.518, -3.777, 0.89], [-5.036, -3.777, 0.89], [-6.294, -3.777, 1.78], [-3.777, -3.777, 1.78], [-3.777, -1.259, 1.78], [-1.259, -1.259, 1.78], [-1.259, -2.518, 2.67], [-3.777, -2.518, 2.67], [-3.777, 0.0, 2.67], [-1.259, 0.0, 2.67], [-5.036, -5.036, 3.561], [-2.518, -5.036, 3.561], [-2.518, -2.518, 3.561], [-5.036, -2.518, 3.561], [-5.034, -1.259, 4.449], [-2.514, -3.775, 4.449], [-5.034, -3.778, 4.451], [-2.516, -1.258, 4.449], [-3.77, -1.258, 5.337], [-1.261, -1.26, 5.34], [-6.292, -3.776, 5.34], [-3.774, -3.776, 5.339], [-1.255, -2.519, 6.23], [-3.773, -0.001, 6.228], [-3.774, -2.517, 6.228], [-3.774, -5.036, 6.227], [-2.515, -2.533, 7.106], [-5.032, -5.02, 7.104], [-5.032, -2.5, 7.13], [-5.032, -0.019, 7.13], [-2.514, -1.259, 7.948], [-5.032, -3.715, 8.01], [-2.516, -3.836, 8.01], [-5.033, -1.26, 8.081], [-6.291, -3.78, 8.911], [-3.775, -3.776, 8.91], [-1.336, -1.261, 8.914], [-3.693, -1.258, 8.918], [-5.881, -5.022, 9.752], [-4.177, -5.023, 9.747], [-1.665, -2.534, 9.747], [-3.364, -2.533, 9.751], [-3.732, 0.0, 11.073], [-1.285, 0.001, 11.062], [-1.29, -2.524, 11.065], [-3.732, -2.522, 11.073], [-5.029, -1.261, 11.192], [-5.029, -3.712, 11.591], [-2.514, -3.852, 11.639], [-2.501, -1.26, 11.795], [-4.888, -1.498, 14.514], [-4.872, -4.64, 15.354], [-2.359, -2.666, 15.826], [-4.848, -3.073, 17.837], [-2.338, -5.396, 17.0], [-2.325, -3.756, 19.17], [-4.854, -6.005, 18.471], [-4.857, -1.352, 20.462]]}, "structure_relaxed_in_r2scan": {"lattice_angstrom": [[-5.035, 0.0, 0.0], [-2.518, -5.035, 0.0], [1.201, -1.697, 33.685]], "species": ["Li", "Li", "Li", "Li", "Li", "Li", "O", "O", "O", "O", "C", "C", "C", "C", "C", "C", "C", "C", "C", "C", "C", "C", "C", "C", "C", "C", "C", "C", "C", "C", "C", "C", "C", "C", "C", "C", "C", "C", "C", "C", "C", "C", "C", "C", "C", "C", "C", "C", "C", "C", "C", "C", "C", "C", "C", "C", "C", "C", "C", "C", "C", "C", "C", "C", "C", "C", "C", "C", "C", "C", "C", "C", "C", "C", "C", "C", "C", "C", "C", "C", "C", "C", "C", "C", "C", "C", "C", "C", "C", "C", "O", "O", "O", "O", "Li", "Li", "Li", "Li", "Li", "Li", "Li", "Li", "Li", "Li", "Li", "Li"], "cartesian_positions_angstrom": [[-6.078, -2.768, -12.744], [-3.569, -0.892, -11.801], [-1.251, -1.256, -9.075], [-3.772, -3.702, -8.924], [-6.293, -3.834, -8.872], [-3.774, -1.255, -8.416], [-2.483, 0.008, -8.418], [-2.547, -5.028, -8.412], [-2.485, -2.514, -8.41], [-5.062, -2.515, -8.411], [-4.618, -5.016, -7.091], [-2.935, -5.016, -7.089], [-2.101, -2.527, -7.086], [-5.448, -2.525, -7.089], [-5.114, -1.253, -6.253], [-2.441, -1.252, -6.252], [-2.514, -3.775, -6.248], [-5.034, -3.77, -6.248], [-3.779, -1.257, -5.417], [-3.773, -3.712, -5.347], [-6.292, -3.836, -5.343], [-1.258, -1.255, -5.283], [-3.778, -2.496, -4.465], [-3.775, -0.018, -4.465], [-3.777, -5.017, -4.438], [-6.293, -2.53, -4.438], [-2.518, -5.036, -3.561], [-5.036, -5.036, -3.561], [-5.036, -2.518, -3.561], [-2.518, -2.518, -3.561], [-2.518, -3.777, -2.67], [-5.036, -3.777, -2.67], [-5.036, -1.259, -2.67], [-2.518, -1.259, -2.67], [-3.777, -1.259, -1.78], [-1.259, -1.259, -1.78], [-3.777, -3.777, -1.78], [-6.294, -3.777, -1.78], [-6.294, -5.036, -0.89], [-3.777, -5.036, -0.89], [-3.777, -2.518, -0.89], [-1.259, -2.518, -0.89], [-2.518, -2.518, 0.0], [-5.036, -2.518, 0.0], [-2.518, -5.036, 0.0], [-2.518, 0.0, 0.0], [-2.518, -1.259, 0.89], [-5.036, -1.259, 0.89], [-2.518, -3.777, 0.89], [-5.036, -3.777, 0.89], [-6.294, -3.777, 1.78], [-3.777, -3.777, 1.78], [-3.777, -1.259, 1.78], [-1.259, -1.259, 1.78], [-1.259, -2.518, 2.67], [-3.777, -2.518, 2.67], [-3.777, 0.0, 2.67], [-1.259, 0.0, 2.67], [-5.036, -5.036, 3.561], [-2.518, -5.036, 3.561], [-2.518, -2.518, 3.561], [-5.036, -2.518, 3.561], [-5.036, -1.259, 4.451], [-2.52, -3.774, 4.45], [-5.037, -3.779, 4.451], [-2.518, -1.259, 4.448], [-3.774, -1.259, 5.336], [-1.262, -1.258, 5.337], [-6.296, -3.776, 5.339], [-3.778, -3.777, 5.34], [-1.259, -2.516, 6.23], [-3.778, -0.001, 6.23], [-3.778, -2.516, 6.23], [-3.779, -5.037, 6.232], [-2.519, -2.534, 7.109], [-5.038, -5.021, 7.111], [-5.036, -2.497, 7.134], [-5.036, -0.021, 7.133], [-2.518, -1.261, 7.951], [-5.036, -3.714, 8.015], [-2.518, -3.841, 8.013], [-5.039, -1.258, 8.086], [-6.296, -3.779, 8.918], [-3.776, -3.778, 8.916], [-1.341, -1.259, 8.919], [-3.698, -1.261, 8.919], [-5.88, -5.025, 9.758], [-4.192, -5.022, 9.755], [-1.677, -2.532, 9.756], [-3.36, -2.533, 9.759], [-3.747, 0.0, 11.082], [-1.288, 0.002, 11.078], [-1.291, -2.522, 11.08], [-3.744, -2.521, 11.086], [-5.036, -1.259, 11.047], [-5.037, -3.714, 11.546], [-2.517, -3.846, 11.593], [-2.51, -1.258, 11.743], [-4.844, -1.492, 14.332], [-4.828, -4.645, 15.321], [-2.317, -2.638, 15.9], [-4.853, -3.11, 17.802], [-2.314, -5.415, 16.954], [-2.351, -3.729, 19.282], [-4.848, -6.016, 18.48], [-4.876, -1.439, 20.366]]}}], "notes_on_the_results": {"notes": ["at hole barriers under 0.59 eV the Fermi level is inside r²SCAN's own valence band, whose holes may hold the barrier up", "in cell 3 the thin contact has sheared, changed its structure or lost its order, as most atoms in its middle have left its crystal's sites, and the interface energy includes what that gained"]}, "run_times": ["structure search with the learned potential PET-MAD, 3 runs (106 to 154 atoms): 861 to 1,949 s each on 16 vCPUs (AMD EPYC).", "r²SCAN relaxation in our DFT code, 3 runs (106 to 154 atoms): 116 to 188 s each on 16 vCPUs (AMD EPYC, Intel Xeon).", "r²SCAN single point in our DFT code, 3 runs (106 to 154 atoms): 219 to 250 s each on 16 vCPUs (AMD EPYC, Intel Xeon)."]}